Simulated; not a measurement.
{"material": "amorphous Ge₂₀P₁₀Se₅₂Te₁₈", "nominal_atomic_percent": {"Ge": 20.0, "P": 10.0, "Se": 52.0, "Te": 18.0}, "how_its_cells_were_made": "A learned potential (a NEP) cooled 6 melts of about 100 atoms (starting temperature 1200 K) at 0.7 K/ps, under 0.3 GPa, and another, PET-MAD, annealed them. VASP, in r²SCAN+rVV10 without spin, then relaxed each glass's atoms and volume at 0 K. The melts were cooled under a load, which was chosen to bring six trial glasses near their measured densities. So fast a quench leaves more disorder than a real glass has, and the composition may really crystallise or unmix.", "cell": "Number 4 of 6. One cell's values scatter about the glass's.", "atoms_in_the_cell": {"Ge": 20, "P": 10, "Se": 52, "Te": 18}, "structure": {"method": "A learned potential's quench, last relaxed in r²SCAN+rVV10 by our DFT code.", "cubic_cell_side_angstrom": 14.499, "positions_angstrom": {"Ge": [[13.44, 1.94, 13.36], [4.65, 2.09, 9.79], [10.64, 1.67, 11.19], [4.45, 7.6, 3.26], [14.25, 9.16, 2.93], [8.16, 14.4, 2.9], [1.39, 6.25, 10.91], [12.87, 8.92, 6.24], [6.63, 10.38, 8.45], [1.44, 0.43, 6.69], [5.84, 12.63, 4.27], [13.29, 13.52, 0.77], [1.73, 7.9, 5.59], [7.43, 3.25, 10.82], [14.25, 5.92, 7.74], [8.72, 7.53, 7.42], [8.26, 3.8, 6.8], [7.5, 11.31, 1.39], [1.21, 2.95, 9.2], [0.41, 12.85, 3.9]], "P": [[5.74, 14.17, 12.06], [8.28, 13.41, 10.09], [14.15, 2.07, 2.15], [1.61, 2.01, 3.33], [14.43, 10.26, 14.19], [8.16, 11.56, 11.32], [7.24, 5.7, 3.86], [5.62, 5.47, 5.36], [10.4, 13.56, 9.32], [14.3, 9.14, 12.22]], "Se": [[6.92, 6.32, 8.68], [12.24, 9.6, 4.07], [1.94, 5.91, 6.84], [0.37, 0.35, 12.34], [0.71, 7.12, 3.62], [3.84, 0.19, 6.67], [8.73, 2.17, 12.52], [0.56, 9.52, 6.85], [3.33, 3.22, 8.12], [12.62, 11.64, 13.95], [2.19, 14.27, 3.14], [12.44, 6.58, 6.38], [9.72, 11.35, 12.77], [6.98, 12.8, 8.33], [8.01, 9.6, 10.24], [5.37, 11.22, 2.45], [0.71, 0.63, 8.99], [13.44, 8.53, 0.81], [11.35, 5.81, 12.9], [0.27, 12.91, 6.27], [11.76, 0.75, 0.06], [1.01, 7.31, 13.01], [12.76, 13.39, 3.12], [0.56, 2.23, 5.38], [12.51, 3.09, 11.49], [8.98, 5.95, 5.32], [1.38, 3.86, 11.42], [3.88, 8.81, 5.24], [7.22, 9.33, 6.44], [8.36, 13.45, 0.73], [11.4, 10.45, 7.26], [9.16, 10.55, 2.93], [9.69, 1.67, 3.09], [5.23, 3.44, 11.67], [5.99, 11.89, 12.15], [4.3, 10.16, 9.02], [13.97, 7.07, 9.77], [12.75, 3.37, 3.53], [13.75, 3.64, 8.07], [6.16, 3.29, 5.56], [7.1, 9.57, 14.32], [11.27, 13.91, 11.44], [6.87, 1.9, 8.91], [3.63, 6.51, 10.09], [1.32, 10.32, 10.95], [6.82, 7.9, 3.29], [0.11, 3.41, 0.38], [3.98, 5.33, 3.72], [1.39, 10.87, 2.97], [3.56, 8.41, 1.22], [5.98, 0.42, 3.74], [10.3, 1.34, 8.85]], "Te": [[4.38, 8.67, 11.1], [9.76, 1.74, 5.65], [6.6, 5.36, 14.4], [6.18, 3.18, 1.52], [8.55, 12.39, 4.67], [4.77, 14.07, 14.4], [3.72, 14.3, 10.58], [12.15, 5.55, 2.44], [10.39, 4.72, 0.46], [8.59, 5.53, 10.46], [10.57, 8.39, 12.83], [1.28, 14.06, 0.09], [9.03, 8.15, 0.62], [4.09, 6.41, 14.12], [11.79, 10.25, 9.75], [4.02, 12.2, 6.06], [13.89, 11.91, 10.3], [3.89, 2.08, 0.44]]}}, "density": {"method": "The volume that VASP's r²SCAN+rVV10 gave after the learned potential's quench.", "known_error": "It was about 4% under the measured density in 32 chalcogenide glasses and films.", "g_per_cm3": 4.45}, "thermal_conductivity": {"method": "Calculated by the harmonic theory of Allen and Feldman, in r²SCAN+rVV10 without spin, by our plane-wave PAW DFT code. That relaxed the cell's atoms again at its volume, to 0.003 eV/Å, and found its force constants by perturbation theory, at 300 eV and Γ. They were interpolated to 4×4×4 wavevectors, with the long-ranged forces of the Born charges. A mode's diffusivity sums its couplings to the others by the heat flux, and we gave that sum's delta function a Gaussian's standard deviation of 0.38 meV, which is four spacings of the lower half of the modes. The modes have Bose–Einstein statistics, and the structure is frozen at every temperature. Anharmonicity, the long free paths of sound waves, any electrons' heat and a film's interfaces are left out.", "known_error": "It usually reads low, and it failed its check on changes. For about 35 chalcogenide glasses and films at room temperature, it gave a median of about 0.75 of the measured value, and 0.6 to 1.15 for eight in ten. Most bulk selenides read about 0.7, as did Ge₂Sb₂Te₅, the best-measured film, while one laboratory's films and two Te-rich glasses mostly read high. It followed the changes among bulk Ge–Ga–Se glasses, but among like tellurides it did worse than assuming none. Other temperatures are unchecked, and many such glasses soften or crystallise below 600 K.", "at_300_k_w_per_m_k": 0.129, "along_x_y_and_z_at_300_k_w_per_m_k": [0.104, 0.143, 0.142], "by_temperature_w_per_m_k": {"100 K": 0.119, "150 K": 0.125, "200 K": 0.127, "250 K": 0.129, "300 K": 0.129, "400 K": 0.13, "500 K": 0.131, "600 K": 0.131}}, "dielectric_response": {"method": "Perturbation theory in r²SCAN+rVV10 by our DFT code, on one shifted k-point, with the ions' part from the harmonic modes at Γ. One soft mode can dominate that part in a cell.", "known_error": "These weren't checked against measurements, and defect levels in a quenched cell's gap can inflate them. In 99 chalcogenide cells the electronic constant was a median 6% above that of a method in VASP, and the static one 9%.", "electronic_dielectric_constant": 8.25, "static_dielectric_constant": 11.3, "mean_born_charges_e": {"Ge": 2.32, "P": 0.9, "Se": -1.14, "Te": 0.21}}, "run_times": ["r²SCAN+rVV10 relaxation, perturbation theory with a field and Allen–Feldman sums in our DFT code (100 atoms): 913 s on 16 vCPUs (AMD EPYC)."]}